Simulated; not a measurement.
{"formula": "Li2Tm3Ge3", "space_group": "Cmcm", "property": "Bader charges", "method": {"name": "r²SCAN, with Bader's analysis of the density", "program": "our DFT code", "known_error": "In our tests on ten compounds of lanthanides with 4f in the core, our DFT code's charge on the lanthanide was 0.03 to 0.08 e higher than VASP's, and no other element's differed by more."}, "notes": ["Sites are numbered by element in the order of the structure's list, and are given only where an element's atoms differ by 0.05 e or more.", "A Bader charge is not an oxidation state: in a salt it's usually smaller, and in an alloy it also counts how the atoms share the space.", "Our own script averages the atoms' charges, and gives any maximum of the density on a bond between two like atoms of a non-metal or metalloid to those atoms.", "Electrons between the atoms, as in an electride, count as an atom's unless the density has a maximum there.", "The remaining notes are on the crystal's structure and ground state.", "Tm is calculated as trivalent, with its 4f electrons held in the core, so their moment and levels are left out. Its PAW file is pslibrary's, regenerated with an added f projector that was set by agreement with VASP.", "r²SCAN can give a metal moments that are too large, or that the real one lacks, and can choose the wrong order."], "caution": "The crystal's structure or ground state is in some doubt; see the notes after the results.", "values": {"mean_charges_e": {"Li": 0.83, "Tm": 1.41, "Ge": -1.96}, "charges_of_unlike_sites_e": {"Tm1": 1.36, "Tm2": 1.43, "Ge1": -2.25, "Ge2": -1.82}, "mean_basin_volumes_Å3": {"Li": 3.4, "Tm": 18.7, "Ge": 32.5}}, "structure": {"cell": {"a": 4.146, "b": 11.105, "c": 13.917}, "sites": [["Li", "8f", 0, 0.2205, 0.0788], ["Tm", "4c", 0, 0.6387, 0.25], ["Tm", "8f", 0, 0.0721, 0.617], ["Ge", "4c", 0, 0.3315, 0.25], ["Ge", "8f", 0, 0.4011, 0.5452]], "relaxed_in": "r²SCAN", "starting_structure": "a calculated one from the Materials Project"}, "ground_state": {"method": "r²SCAN", "program": "our DFT code", "energy_above_hull_meV_per_atom": 86, "magnetic_order_without_4f_moments": "ferromagnetic", "kind_of_order_is_decided_in_this_method": false}, "notes_on_the_results": {"notes": ["The remaining notes are on the crystal's structure and ground state.", "The magnetic order is undecided, since a rougher run with opposed spins, which are slight within the atomic spheres, ended near or below parallel spins and wasn't followed up."]}, "run_times": {"this_property": ["Our DFT code, r²SCAN single point with Bader charges (16 atoms, 288 k-points, spin-polarised): 67 s on 16 vCPUs (AMD EPYC)."]}}